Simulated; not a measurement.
{"step": "AlH2* → AlH* + H*", "face": "NiAl(110)", "about": "Part of a network of reactions for the thermal atomic layer deposition of NiAl on itself. The slab was cut from the crystal at rev-vdW-DF2's lattice (a = 2.881 Å), and is 6.2 Å thick, with its lowest 50% of atoms held and Al and Ni outermost. In rev-vdW-DF2 it had the lowest surface energy of 8 endings of 5 low-index faces that aren't polar, each in its smallest cell, at chemical potentials midway between those of the film's equilibria with its two neighbouring solids. In rev-vdW-DF2's tests of this slab with Cl, CO and an adatom, a finer k-mesh than the energies' moved an energy of adsorption by up to 0.02 eV (1.2%), a wider cell (where the site was the same) by 0.01 eV (1.1%), and more held layers by 0.04 eV (2.9%), where the percentages are of those energies' mean size.", "method": "Plane-wave PAW DFT in our DFT code. rev-vdW-DF2 made the structures and vibrations, from starts that learned potentials proposed, and r²SCAN+rVV10, optB88-vdW and RPBE are single points on those structures. optB88-vdW is close kin to rev-vdW-DF2, so their agreement shows little, and RPBE has no dispersion, so it binds large fragments too weakly. A star marks what is adsorbed. Each fragment is alone in its cell on a clean face, where a film that grows is crowded and rough. Energies are electronic, with no zero-point energy unless they say so. The slab is Al32Ni32, with its lowest 32 atoms held, in a cell of 0.94 nm² by 22.5 Å, with a dipole correction. Its k-mesh is 2×2 shifted for structures and 3×3 for energies, which are extrapolated from a Gaussian smearing of 0.2 eV. Each energy had a search for lower electronic states. rev-vdW-DF2's also tested for a magnet, and the other methods have spin only where it found one. Wavenumbers are with the slab held still, so by the reduced mass the stretch of a bond to one of its atoms is too low, by up to about half where that atom is much the lighter. Reactants and products are each at their lowest found, and apart, from runs that aren't among those timed here. Atoms count as bonded within 1.22 times the sum of their covalent radii plus 0.1 Å, and hollows of different stacking aren't told apart.", "search": "The learned potential PET-MAD began 18 scans and 40 guesses with the bonds half made, and refined the lowest, which it also tried at 24 other places. Another learned potential climbed from 32 copies of the lowest tops. DFT tried 1 of the lowest paths, and a lower one may exist. Moves between sites and conformers are taken to be faster than the step. One calculator jumped between all these structures, which is the likely cause of any warning on its trajectory's energy.", "known_errors": ["Against 15 barriers of small molecules on Ru, Rh, Ir and NiAl, derived from measurements (three are those of functionals that match molecular beams, one of them RPBE), the mean absolute error was 0.41 eV (46% of the mean size) in rev-vdW-DF2, 0.50 (55%) in r²SCAN+rVV10, 0.35 (39%) in optB88-vdW and 0.16 (18%) in RPBE. On average rev-vdW-DF2 put the 7 from the gas 0.56 eV (77%) too low, the 5 splittings on the surface 0.29 eV (31%) too low and the 3 recombinations 0.28 eV (22%) too high. In rev-vdW-DF2, 29 differences between them of over 0.2 eV (0.87 on average) were 58% off, and 86% had the right sign. So rev-vdW-DF2 missed our pass mark (0.2 eV and 25%, with differences under 50% off and 85% right in sign). RPBE met it. Trends between faces are barely tested. No measured case had a halogen, a precursor or a large ligand, or was on Mo or a silicide.", "In all 26 whole reactions that were checked against tabulated enthalpies (of metal halides, carbonyls and RuO₄), all four methods put the way from the gaseous precursor to the film too far uphill, by a mean 1.6 to 1.9 eV a molecule (47% to 57% of the mean size). Their spread doesn't show this error, and how it's shared among the steps is unknown.", "A random 162 steps were searched again on PET-MAD alone, about three times as hard and from another seed. In rev-vdW-DF2 its top was over 0.1 eV lower (about 14% of a typical barrier) in 24, and that much higher in 11. Only 10 of the lower ones were converged saddles that lead to the products, and those were at most 0.5 eV lower.", "As a test of the program alone, VASP made r²SCAN+rVV10 single points on the same structures for 1099 steps of smaller fragments without spin. Its barriers differed from our DFT code's by a mean 0.004 eV (0.6% of their mean size), and by at most 0.03."], "outcome": "The top is a saddle that was converged on DFT's forces, with a negative curvature along its mode. DFT relaxations from its two sides gave the structures before and after it. Those could stop at 0.05 eV/Å, so either may be a shelf and no true minimum.", "top_above_the_reactants_eV": {"rev-vdW-DF2": 0.1, "r²SCAN+rVV10": 0.09, "optB88-vdW": 0.12, "RPBE": 0.11, "range": "0.03 eV, 29% of their mean size (0.03 eV without RPBE)"}, "reaction_energy_eV": {"rev-vdW-DF2": -0.11, "r²SCAN+rVV10": -0.15, "optB88-vdW": -0.07, "RPBE": -0.09, "range": "0.08 eV, 76% of their mean size (0.08 eV without RPBE)", "signs": "agree"}, "rates": {"about": "By transition-state theory, at kT/h over the highest in free energy of the top and the two sides, with no tunnelling, diffusion or count of equivalent paths. Where two fragments meet, a constant is per site, and is to be multiplied by both coverages. The adsorbate's atoms vibrate harmonically on a rigid slab, with imaginary modes and those under 50 cm⁻¹ raised to that, which understates the entropy of what is loosely bound.", "°C": [200, 300, 400], "forward": {"rev-vdW-DF2_zero_point_change_to_the_top_eV": -0.05, "rev-vdW-DF2_prefactor_over_the_top_at_300_°C_per_s": "9.2e+12", "log10_rate_constant_per_s": {"rev-vdW-DF2": [12.4, 12.5, 12.6], "r²SCAN+rVV10": [12.4, 12.6, 12.7], "optB88-vdW": [12.2, 12.3, 12.5], "RPBE": [12.2, 12.4, 12.5], "range": [0.2, 0.3, 0.2], "range_without_RPBE": [0.2, 0.3, 0.2]}}, "backward": {"rev-vdW-DF2_zero_point_change_to_the_top_eV": -0.03, "rev-vdW-DF2_prefactor_over_the_top_at_300_°C_per_s": "1.1e+13", "log10_rate_constant_per_s": {"rev-vdW-DF2": [11.1, 11.5, 11.8], "r²SCAN+rVV10": [10.7, 11.2, 11.5], "optB88-vdW": [11.2, 11.6, 11.8], "RPBE": [11.1, 11.5, 11.8], "range": [0.5, 0.4, 0.3], "range_without_RPBE": [0.5, 0.4, 0.3]}}}, "in_rev-vdW-DF2": {"apart": {"AlH2*": "Al to 2 Al and 2 Ni; H to 1 Ni", "AlH*": "Al to 2 Al and 2 Ni", "H*": "H to 1 Al and 2 Ni"}, "along_the_path": {"before": {"eV_against_the_top_on_the_structures_mesh": -0.11, "parting_Al1–H3_Å": 1.87, "bonded": "Al to 2 Al and 2 Ni; H to 1 Ni"}, "top": {"eV_against_the_top_on_the_structures_mesh": 0.0, "parting_Al1–H3_Å": 2.51, "bonded": "Al to 2 Al and 2 Ni; H to 1 Ni"}, "after": {"eV_against_the_top_on_the_structures_mesh": -0.12, "parting_Al1–H3_Å": 3.12, "bonded": "Al to 2 Al and 2 Ni; H to 2 Ni"}}, "at_the_top": {"bonds_to_the_slab_Å": {"Al1–Ni(s)": [2.35, 2.38], "Al1–Al(s)": [2.79, 2.82], "H3–Ni(s)": [1.55]}, "own_bonds_Å": {"Al1–H2": 1.59}, "bader_charge_e": 0.46, "bader_charges_e": {"Al1": 1.5, "H2": -0.69, "H3": -0.35}, "work_function_eV": {"clean": 4.89, "with_it": 4.82}, "d_band_centre_of_the_bonded_atoms_when_clean_eV": -1.53, "largest_move_of_a_slab_atom_Å": 0.17, "wavenumbers_cm-1": "379i 135 156 303 353 384 436 1623 1878", "structure_Å": "Al1 0.00 0.00 1.80; H2 0.00 -0.08 3.38; H3 -0.99 -2.22 1.18; Al(s) 1.72 -1.25 -0.05; Al(s) -1.75 1.18 -0.02; Ni(s) -0.88 -1.26 -0.02; Ni(s) 0.80 1.12 -0.11"}}, "run_times": ["a search for a fragment's poses with the learned potential PET-MAD (67 atoms): 120 s on 16 vCPUs (AMD EPYC).", "a search for a step's saddles with the learned potential PET-MAD (67 atoms): 579 s on 16 vCPUs (AMD EPYC).", "rev-vdW-DF2 search for a saddle and its ends in our DFT code, with the learned potential PET-MAD choosing the steps (67 atoms): 242 s on 16 vCPUs (AMD EPYC).", "rev-vdW-DF2 relaxation of a slab in our DFT code (64 atoms): 23 s on 16 vCPUs (AMD EPYC).", "rev-vdW-DF2 single point on a slab in our DFT code, with a search for lower electronic states, 3 runs (64 to 67 atoms): 11 to 225 s each on 16 vCPUs (AMD EPYC).", "r²SCAN+rVV10 single point on a slab in our DFT code, with a search for lower electronic states, 2 runs (64 to 67 atoms): 71 to 104 s each on 16 vCPUs (AMD EPYC).", "optB88-vdW single point on a slab in our DFT code, with a search for lower electronic states, 2 runs (64 to 67 atoms): 18 to 33 s each on 16 vCPUs (AMD EPYC).", "RPBE single point on a slab in our DFT code, with a search for lower electronic states, 2 runs (64 to 67 atoms): 17 to 30 s each on 16 vCPUs (AMD EPYC).", "searches for saddles and their ends with a learned potential, and not DFT (67 atoms): 13 s on one shared H100.", "rev-vdW-DF2 force constants of an adsorbate by finite differences in our DFT code (67 atoms): 181 s on 16 vCPUs (AMD EPYC)."]}